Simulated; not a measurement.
{"series": "The hop of an interstitial Hf in crystals with a gap, at the charge +4", "what_changes": "the host", "about": "These values are gathered from the members' own records, and the series may have further members that aren't given here. A pair of members is compared in the methods that have both. The methods disagree on it if two put it in opposite orders, each by more than any stated margin, and it's otherwise too close to tell if one is within that margin. Signs are counted likewise. A percentage is null where the mean size is within the margin. Agreement between methods doesn't show that they're right.", "quantities": [{"quantity": "the migration volume, in Å³", "methods_and_checks": ["Plane-wave PAW DFT, from supercells' stresses, with each method on its own lattice. This kind missed its check against measurements. The main methods missed five measured migration volumes, all small, by 93% of their mean size on average. Only one was in a host with a gap, germanium, where r²SCAN has the right sign but over twice the size. No saddle's anisotropy was checked. A migration volume can depend on the supercell's size, mostly in oxides and Ge. In r²SCAN a larger supercell changed 13 of 77 migration volumes by over 10% and 0.5 Å³, with a median of 19% among those. Ten of them were among the 32 in oxides, and two among the five in Ge."], "members": [{"member": "4H-SiC", "note": "In its lowest form the added Hf has taken a site of Si, and the atom between the sites is the Si that it ousted.", "r²SCAN": 1.7}, {"member": "anatase TiO2", "note": "In its lowest form the added Hf has taken a site of Ti, and the atom between the sites is the Ti that it ousted."}, {"member": "hexagonal La2O3"}, {"member": "monoclinic ZrO2"}, {"member": "quartz-type GeO2"}, {"member": "rutile SnO2"}, {"member": "wurtzite BeO", "note": "The atom that moves most is Be. In its lowest form the added Hf has taken a site of Be, and the lattice nearby has made room for the Be that it ousted."}, {"member": "wurtzite ZnO", "note": "The atom that moves most is Zn. In its lowest form the added Hf has taken a site of Zn, and the lattice nearby has made room for the Zn that it ousted."}, {"member": "zinc-blende BN", "note": "The atom that moves most is B. In its lowest form the added Hf has taken a site of B, and the atom between the sites is the B that it ousted.", "r²SCAN": 3.8, "HSE06": 3.3, "PBEsol": 3.2}, {"member": "zinc-blende CdTe", "r²SCAN": -23.9, "HSE06": -24.9, "PBEsol": -25.5}, {"member": "zinc-blende GaP", "r²SCAN": 1.7, "PBEsol": 1.7}, {"member": "zinc-blende InP"}, {"member": "zircon-type ZrSiO4"}, {"member": "α-quartz", "note": "The atom that moves most is Si. This volume depends on the supercell, as a larger one changed it by +2.1 Å³ in r²SCAN, or 16% of the host's volume per atom."}]}]}